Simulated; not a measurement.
{"material": "Al(111) on HfSi₂(101) (C49 structure)", "family": "metal films on silicides and a germanide", "design": {"metal": "Al(111)", "substrate": "HfSi2(101)"}, "interface": "Al(111) on HfSi₂(101) (C49 structure)", "metal_structure": "fcc", "model": "A clean film on a clean face, at 0 K. It is strained to a common cell with at least six of its atoms to a layer, and never to a smaller one or a multiple of that, even where the two lattices match, so it usually meets the face at many different sites. The work of adhesion is the work to part them, or twice the metal's surface energy if that is less. The contact angle follows from it by the Young–Dupré equation.", "method": "r²SCAN+rVV10 with PAW at 450 eV, in the DFT code. The learned potential PET-MAD searched for the face's reconstruction and the film's placing, and DFT relaxed the lowest that it found, with the ceramic's lower half held and the film's outer layers rigid. There is no dipole correction. Each material's crystal and surface energy, and an insulator's band edges, were calculated once beforehand, and aren't among this design's timed runs.", "check_against_measurements": {"summary": "No measurement of wetting was found for these crystals, so the values are unchecked. On insulating oxides and halides, the same method's changes were 0.73 J/m² off, against 0.84 for predicting none.", "properties": {}}, "known_limit": "The work to part is the strained film's, while the metal's surface energy is the unstrained one. The contact angle, the cap on the work of adhesion and any interface energy therefore mix the two, and may be biased where the strain changes the film's area by over 5%, as it does in this cell. The size of that bias wasn't calculated.", "work_of_adhesion_J_per_m2": 2.06, "work_to_part_J_per_m2": 2.17, "work_to_part_before_sides_relax_J_per_m2": 2.54, "work_to_part_by_PET_MAD_J_per_m2": 1.89, "given_back_as_sides_relax_J_per_m2": {"film": 0.29, "ceramic": 0.08}, "contact_angle_degrees": 0, "metal_surface_energy_J_per_m2": 1.03, "ceramic_surface_energy_mean_of_both_faces_J_per_m2": 1.95, "first_layer_above_highest_ceramic_atom_angstrom": 1.84, "first_layer_to_nearest_ceramic_atom": {"Al–Hf": {"least_angstrom": 2.8, "mean_angstrom": 3.2, "film_atoms": 10, "film_atoms_near_the_least": 8, "near_means_within_angstrom": 0.35}, "Al–Si": {"least_angstrom": 2.55, "mean_angstrom": 2.67, "film_atoms": 10, "film_atoms_near_the_least": 10, "near_means_within_angstrom": 0.35}}, "in_the_top_angstrom_of_a_cell_of_the_bare_face": "4 Si and 2 Hf", "area_angstrom2": 74.9, "film_principal_strains": [0.0546, 0.0299], "angle_as_laid_between_film_shortest_in_plane_bond_and_face_shortest_repeat_degrees": 29.4, "k_mesh": [5, 2, 1], "crystals": ["HfSi₂ is indexed in Cmcm, with a = 3.652 Å, b = 14.527 Å, c = 3.636 Å, as DFT relaxed it. It started from the Crystallography Open Database's entry 1538646, which PET-MAD relaxed first."], "structure_relaxed_by_PET_MAD": {"cell_angstrom": [[5.153, 0.0, 0.0], [0.0, 14.527, 0.0], [0.0, 0.0, 27.706]], "elements": ["Hf", "Hf", "Si", "Si", "Si", "Si", "Hf", "Si", "Si", "Hf", "Si", "Si", "Hf", "Hf", "Si", "Si", "Si", "Si", "Hf", "Hf", "Si", "Si", "Si", "Si", "Hf", "Hf", "Si", "Si", "Si", "Si", "Hf", "Hf", "Si", "Si", "Si", "Si", "Hf", "Si", "Si", "Hf", "Si", "Si", "Al", "Al", "Al", "Al", "Al", "Al", "Al", "Al", "Al", "Al", "Al", "Al", "Al", "Al", "Al", "Al", "Al", "Al", "Al", "Al", "Al", "Al", "Al", "Al", "Al", "Al", "Al", "Al", "Al", "Al", "Al", "Al", "Al", "Al", "Al", "Al", "Al", "Al", "Al", "Al"], "positions_angstrom": [[0.655, 8.735, 5.807], [3.231, 13.056, 5.807], [0.662, 13.846, 5.5], [3.239, 7.946, 5.5], [0.725, 3.735, 5.818], [3.301, 3.53, 5.82], [1.899, 1.503, 6.955], [1.894, 6.382, 6.636], [1.949, 10.889, 6.901], [4.474, 5.761, 6.955], [4.47, 0.881, 6.636], [4.525, 10.902, 6.9], [3.26, 8.751, 8.207], [0.684, 13.039, 8.206], [3.286, 13.832, 8.241], [0.71, 7.957, 8.241], [3.227, 3.634, 8.236], [0.65, 3.629, 8.235], [4.534, 1.532, 9.508], [1.958, 5.732, 9.508], [4.534, 6.486, 9.508], [1.958, 0.777, 9.508], [4.534, 10.891, 9.508], [1.958, 10.899, 9.508], [0.645, 8.769, 10.841], [3.222, 13.024, 10.841], [0.626, 13.804, 10.766], [3.201, 7.988, 10.768], [0.681, 3.628, 10.803], [3.261, 3.638, 10.802], [2.002, 1.531, 12.042], [4.578, 5.74, 12.043], [2.014, 6.399, 12.238], [4.593, 0.869, 12.234], [1.936, 10.888, 12.12], [4.513, 10.91, 12.121], [3.235, 8.744, 13.253], [3.205, 13.96, 13.532], [3.331, 3.558, 13.37], [0.662, 13.057, 13.255], [0.627, 7.842, 13.53], [0.766, 3.726, 13.364], [7.362, 7.307, 15.53], [4.824, 5.849, 15.125], [6.773, 10.548, 14.846], [4.713, 8.74, 15.682], [7.288, 13.078, 15.684], [4.194, 11.263, 14.844], [7.411, 15.963, 15.123], [4.791, 14.513, 15.526], [7.418, 19.027, 15.474], [4.85, 17.321, 15.467], [3.97, 7.19, 17.716], [6.508, 5.837, 17.684], [3.888, 10.276, 17.688], [6.567, 8.766, 17.677], [3.988, 13.078, 17.681], [6.461, 11.564, 17.695], [3.932, 16.002, 17.678], [6.543, 14.644, 17.714], [4.036, 18.888, 17.614], [6.609, 17.473, 17.62], [5.655, 7.291, 19.903], [3.078, 5.839, 19.903], [5.655, 10.197, 19.903], [3.078, 8.744, 19.903], [5.655, 13.102, 19.903], [3.078, 11.649, 19.903], [5.655, 16.007, 19.903], [3.078, 14.555, 19.903], [5.655, 18.913, 19.903], [3.078, 17.46, 19.903], [7.372, 7.291, 22.206], [4.796, 5.839, 22.206], [7.372, 10.197, 22.206], [4.796, 8.744, 22.206], [7.372, 13.102, 22.206], [4.796, 11.649, 22.206], [7.372, 16.007, 22.206], [4.796, 14.555, 22.206], [7.372, 18.913, 22.206], [4.796, 17.46, 22.206]]}, "structure_relaxed_by_DFT": {"cell_angstrom": [[5.153, 0.0, 0.0], [0.0, 14.527, 0.0], [0.0, 0.0, 27.706]], "elements": ["Hf", "Hf", "Si", "Si", "Si", "Si", "Hf", "Si", "Si", "Hf", "Si", "Si", "Hf", "Hf", "Si", "Si", "Si", "Si", "Hf", "Hf", "Si", "Si", "Si", "Si", "Hf", "Hf", "Si", "Si", "Si", "Si", "Hf", "Hf", "Si", "Si", "Si", "Si", "Hf", "Si", "Si", "Hf", "Si", "Si", "Al", "Al", "Al", "Al", "Al", "Al", "Al", "Al", "Al", "Al", "Al", "Al", "Al", "Al", "Al", "Al", "Al", "Al", "Al", "Al", "Al", "Al", "Al", "Al", "Al", "Al", "Al", "Al", "Al", "Al", "Al", "Al", "Al", "Al", "Al", "Al", "Al", "Al", "Al", "Al"], "positions_angstrom": [[0.655, 8.735, 5.807], [3.231, 13.056, 5.807], [0.662, 13.846, 5.5], [3.239, 7.946, 5.5], [0.725, 3.735, 5.818], [3.301, 3.53, 5.82], [1.899, 1.503, 6.955], [1.894, 6.382, 6.636], [1.949, 10.889, 6.901], [4.474, 5.761, 6.955], [4.47, 0.881, 6.636], [4.525, 10.902, 6.9], [3.26, 8.751, 8.207], [0.684, 13.039, 8.206], [3.286, 13.832, 8.241], [0.71, 7.957, 8.241], [3.227, 3.634, 8.236], [0.65, 3.629, 8.235], [4.534, 1.532, 9.508], [1.958, 5.732, 9.508], [4.534, 6.486, 9.508], [1.958, 0.777, 9.508], [4.534, 10.891, 9.508], [1.958, 10.899, 9.508], [0.657, 8.76, 10.858], [3.234, 13.033, 10.858], [0.642, 13.81, 10.772], [3.218, 7.981, 10.771], [0.685, 3.629, 10.812], [3.26, 3.636, 10.813], [2.007, 1.518, 12.046], [4.583, 5.747, 12.045], [2.029, 6.42, 12.221], [4.606, 0.847, 12.222], [1.952, 10.879, 12.151], [4.529, 10.916, 12.151], [3.271, 8.72, 13.273], [3.233, 13.92, 13.516], [3.325, 3.582, 13.354], [0.696, 13.076, 13.275], [0.655, 7.876, 13.515], [0.743, 3.678, 13.353], [7.322, 7.317, 15.531], [4.727, 5.901, 15.099], [6.873, 10.455, 14.98], [4.693, 8.745, 15.684], [7.27, 13.076, 15.69], [4.294, 11.354, 14.971], [7.316, 15.916, 15.101], [4.749, 14.501, 15.533], [7.339, 18.985, 15.456], [4.766, 17.355, 15.47], [3.889, 7.215, 17.716], [6.432, 5.816, 17.65], [3.819, 10.253, 17.691], [6.523, 8.774, 17.664], [3.938, 13.064, 17.679], [6.398, 11.573, 17.694], [3.861, 16.007, 17.666], [6.456, 14.614, 17.723], [3.937, 18.9, 17.614], [6.522, 17.461, 17.614], [5.583, 7.285, 19.904], [3.007, 5.832, 19.904], [5.583, 10.19, 19.904], [3.007, 8.738, 19.904], [5.583, 13.096, 19.904], [3.007, 11.643, 19.904], [5.583, 16.001, 19.904], [3.007, 14.548, 19.904], [5.583, 18.906, 19.904], [3.007, 17.454, 19.904], [7.301, 7.285, 22.207], [4.724, 5.832, 22.207], [7.301, 10.19, 22.207], [4.724, 8.738, 22.207], [7.301, 13.096, 22.207], [4.724, 11.643, 22.207], [7.301, 16.001, 22.207], [4.724, 14.548, 22.207], [7.301, 18.906, 22.207], [4.724, 17.454, 22.207]]}, "work_of_adhesion_is_capped": "The calculated work to part is larger than the metal's own work of cohesion, so the work of adhesion is the latter. The work to part is the interface's, and a margin of under about 0.1 J/m² doesn't settle which would break first.", "run_times": ["search of a film's placings with PET-MAD (82 atoms): 47 s on 16 vCPUs (AMD EPYC).", "r²SCAN+rVV10 relaxation of a slab, 5 runs (40 to 82 atoms): 28 to 188 s each on 16 vCPUs (AMD EPYC)."]}